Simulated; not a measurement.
{"formula": "WICl3", "space_group": "C2/m", "property": "orbital make-up of the electronic states", "method": {"name": "r²SCAN+U+rVV10 (U = 3 eV on W), with Löwdin's projections of the states", "program": "our DFT code", "known_error": "In our tests on eleven compounds of Cr to Ni, VASP's U, which acts on other orbitals than our DFT code's, gave the d states 1 to 9 points more of the valence edge, in one made the lowest empty state another band's, and moved the d states' centre up by up to 0.4 eV and the anion's p down by up to 0.6 in the five where those were compared, while another choice of orbitals often changes a share by 10 to 60% of itself."}, "notes": ["Our DFT code projects the states on free atoms' orbitals, made orthogonal by Löwdin's method, and our own script averages over energy, so counts and shares are approximate.", "A shell's centre is the mean energy of the middle 80% of its filled states, over all its element's atoms, and its marks are the means around their 10% and 90% points. Its count includes its share of the bonds, so a formally empty shell has one too.", "Energies are from the valence-band top, and states are counted down to −17 eV. A shell may have gaps between its marks, so its centre is a mean and needn't be a level. Weight in a distant band can pull a mark far out, and the centre too.", "The U lowers the filled states of the shell that it acts on and raises the empty ones, so these figures depend on its size.", "The shares of the highest filled and the lowest empty state are means over any states that are degenerate with them. Those within 0.3 eV can differ, since a flatter band nearby can outweigh that state.", "The rest of the states lies in shells that aren't named, such as most elements' outer s, or in no orbital, as between the atoms. Most metals' empty p shells aren't projected on, so their neighbours' counts and shares take in part of that weight.", "These states are calculated without spin–orbit coupling, which would split I 5p and W 5d.", "The remaining notes are on the crystal's structure and ground state.", "The magnetic orders were compared without spin–orbit coupling, which is strong on W, and can change which is lowest.", "r²SCAN+U+rVV10 can choose the wrong magnetic order, or give one to a crystal that really has none.", "With a U, an order of the d orbitals can distort a crystal far more than it really does."], "caution": "The crystal's structure or ground state is in some doubt; see the notes after the results.", "values": {"filled_shells": {"W 5d": {"electrons_per_atom": 4.3, "centre_eV": -3.62, "lower_mark_eV": null, "upper_mark_eV": -0.9}, "I 5p": {"electrons_per_atom": 5.0, "centre_eV": -2.18, "lower_mark_eV": -4.2, "upper_mark_eV": -0.6}, "Cl 3p": {"electrons_per_atom": 5.4, "centre_eV": -3.01, "lower_mark_eV": -5.1, "upper_mark_eV": -1.2}}, "shares_within_0.3_eV_of_the_valence_band_top_percent": {"Cl 3p": 48, "W 5d": 33, "I 5p": 18, "the rest": 1}, "shares_within_0.3_eV_of_the_conduction_band_bottom_percent": {"W 5d": 67, "Cl 3p": 26, "I 5p": 4, "the rest": 2}, "shares_of_the_highest_filled_state_percent": {"Cl 3p": 46, "W 5d": 34, "I 5p": 20, "the rest": 1}, "shares_of_the_lowest_empty_state_percent": {"W 5d": 69, "Cl 3p": 27, "I 5p": 2, "the rest": 2}}, "structure": {"cell": {"a": 12.141, "b": 8.112, "c": 7.601, "beta": 130.59}, "sites": [["W", "4i", 0.0009, 0, -0.235], ["I", "4i", 0.2095, 0, 0.7164], ["Cl", "4i", 0.1856, 0, 0.1868], ["Cl", "8j", 0.0039, 0.2861, 0.2459]], "relaxed_in": "r²SCAN+U+rVV10 (U = 3 eV on W)", "starting_structure": "a calculated one from the Open Quantum Materials Database"}, "ground_state": {"method": "r²SCAN+U+rVV10", "program": "our DFT code", "energy_above_hull_meV_per_atom": 116, "magnetic_order": "antiferromagnetic"}, "notes_on_the_results": {"notes": ["Part of W 5d lies far down, among the s bands, which pull its lower mark down to −8.1 eV, so that isn't given as a value.", "The remaining notes are on the crystal's structure and ground state.", "The electrons with a U may settle in several states, and this is the lowest that a search found in this cell.", "A U works against bonds between atoms of Mo or W, and favours moments in their place. In this crystal, atoms of Mo or W have moments, and their polyhedra share edges or faces. Not all such neighbours really bond. But if these do, their moments, their couplings and the gap may be false, and a form with shorter bonds may be more stable.", "The gap in r²SCAN+U+rVV10 may be too narrow, but a U on Mo or W can also open a gap in a crystal that is really a metal."]}, "run_times": {"this_property": ["Our DFT code, r²SCAN+U+rVV10 single point with density of states (20 atoms, 48 k-points, 320-point k-mesh for the density of states, spin-polarised): 3.2 min on 16 vCPUs (Intel Xeon)."]}}